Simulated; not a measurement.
{"formula": "Ti12RhGa3", "space_group": "P4/mmm", "property": "orbital make-up of the electronic states", "method": {"name": "r²SCAN, with Löwdin's projections of the states", "program": "our DFT code", "known_error": "In our tests on 61 crystals, our DFT code and VASP agreed within 0.05 eV on a centre and 1 point on a share nine times in ten, but another choice of orbitals often changes a share by 10 to 60% of itself, and typically moves a centre by 0.1 eV, or by 0.3 for an early metal's d and 0.7 for a metal's p."}, "notes": ["Our DFT code projects the states on free atoms' orbitals, made orthogonal by Löwdin's method, and our own script averages over energy, so counts and shares are approximate.", "A shell's centre is the mean energy of the middle 80% of its filled states, over all its element's atoms, and its marks are the means around their 10% and 90% points. Its count includes its share of the bonds, so a formally empty shell has one too.", "Energies are from the Fermi level, and states are counted down to −12 eV, or −17 for Ti 3d, Ga 4s and Ga 4p. A shell may have gaps between its marks, so its centre is a mean and needn't be a level. Weight in a distant band can pull a mark far out, and the centre too.", "Densities of states are of both spins, and are converged to about 5%, except beside narrow peaks and in dips. Those at the Fermi level are averaged over about 0.1 eV, so beside a steep edge they take in its tail.", "The rest of the states lies in shells that aren't named, such as most elements' outer s, or in no orbital, as between the atoms. Most metals' empty p shells aren't projected on, so their neighbours' counts and shares take in part of that weight."], "caution": "The crystal's structure or ground state is in some doubt; see the notes after the results.", "values": {"filled_shells": {"Ti 3d": {"electrons_per_atom": 2.9, "centre_eV": -1.35, "lower_mark_eV": -3.4, "upper_mark_eV": -0.2}, "Rh 4d": {"electrons_per_atom": 8.3, "centre_eV": -2.81, "lower_mark_eV": -3.7, "upper_mark_eV": -1.2}, "Ga 4s": {"electrons_per_atom": 1.2, "centre_eV": -7.03, "lower_mark_eV": -8.1, "upper_mark_eV": -4.5}, "Ga 4p": {"electrons_per_atom": 2.8, "centre_eV": -2.59, "lower_mark_eV": -4.4, "upper_mark_eV": -1.1}}, "states_at_the_fermi_level_per_eV_per_atom": 0.94, "mean_states_per_eV_per_atom_in_ranges_from_the_fermi_level": {"−1.5 to 0 eV": 1.0, "−0.3 to 0 eV": 1.07, "0 to 0.3 eV": 1.0, "0 to 1.5 eV": 1.02}, "shares_at_the_fermi_level_percent": {"Ti 3d": 84, "Rh 4d": 3, "Ga 4p": 2, "the rest": 11}, "states_at_the_fermi_level_per_eV_per_atom_of_its_element": {"Ti 3d": 1.05, "Rh 4d": 0.48, "Ga 4s": 0.008, "Ga 4p": 0.11}}, "structure": {"cell": {"a": 3.946, "c": 16.547}, "sites": [["Ti", "1a", 0, 0, 0], ["Ti", "1b", 0, 0, 0.5], ["Ti", "2g", 0, 0, 0.2502], ["Ti", "4i", 0, 0.5, 0.1267], ["Ti", "4i", 0, 0.5, 0.3764], ["Rh", "1c", 0.5, 0.5, 0], ["Ga", "1d", 0.5, 0.5, 0.5], ["Ga", "2h", 0.5, 0.5, 0.2498]], "relaxed_in": "r²SCAN", "starting_structure": "a calculated one from the Alexandria database"}, "ground_state": {"method": "r²SCAN", "program": "our DFT code", "energy_above_hull_meV_per_atom": 65, "magnetic_order": "antiferromagnetic"}, "notes_on_the_results": {"notes": ["Within 1.5 eV of the Fermi level the density of states, per eV and atom and averaged over about 0.1 eV, is highest (1.62) at −0.45 eV. It stays above half of that from −0.93 to +1.13 eV. Within 1.5 eV of the Fermi level it is lowest (0.50) at +1.45 eV.", "The remaining notes are on the crystal's structure and ground state.", "DFT often gives a metal weak moments that the real one lacks, so this one's may not be real."]}, "run_times": {"this_property": ["Our DFT code, r²SCAN single point with density of states (16 atoms, 243 k-points, 1,156-point k-mesh for the density of states, spin-polarised): 3.5 min on 16 vCPUs (Intel Xeon)."]}}